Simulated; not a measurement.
{"formula": "Au8Zn2Sn", "space_group": "C2/m", "property": "plasma frequency and Fermi velocity", "method": {"name": "r²SCAN", "program": "The DFT code and BoltzTraP2 26.3.1", "known_error": "In our tests on 28 metals, its plasma frequencies missed the measured ones by 13% in the median and were mostly too high, most of all in the magnets Fe and FeSn, at 1.7 and 2.6 times the measured."}, "notes": ["BoltzTraP2 interpolated the bands from 2471 irreducible k-points. The sums over the Fermi surface are at 300 K, without spin–orbit coupling. The plasma frequency is Drude's, unscreened. All electrons are taken to have one mean free path λ, which isn't calculated. Correlations that make electrons heavier are left out."], "values": {"plasma_frequency_eV": 6.08, "rms_fermi_velocity_1e5_m_per_s": 10.2, "resistivity_times_mean_free_path_1e-16_ohm_m2": 14.2, "lowest_plasma_frequency_eV": 5.77, "highest_plasma_frequency_eV": 6.24, "resistivity_times_mean_free_path_along_best_axis_1e-16_ohm_m2": 13.1, "resistivity_times_mean_free_path_along_worst_axis_1e-16_ohm_m2": 15.7}, "structure": {"cell": {"a": 15.04, "b": 3.985, "c": 6.727, "beta": 106.22}, "sites": [["Au", "4i", 0.1035, 0, 0.4705], ["Au", "4i", 0.1759, 0, 0.9331], ["Au", "4i", 0.3326, 0, 0.7523], ["Au", "4i", 0.4637, 0, 0.2769], ["Zn", "4i", 0.2895, 0, 0.33], ["Sn", "2a", 0, 0, 0]], "relaxed_in": "r²SCAN", "starting_structure": "a calculated one from the Alexandria database"}, "ground_state": {"method": "r²SCAN", "program": "dft", "energy_above_hull_meV_per_atom": 32, "magnetic_order": "none"}, "notes_on_the_results": {"notes": ["The plasma frequency is 6.24 eV along b, 6.22 at 7° from c and 5.77 at 7° from the normal to the bc plane, with a root mean square of 6.08. On their own k-mesh, these sums have 0.24 states per eV and atom at the Fermi level.", "The resistivity times λ is 13.1 × 10⁻¹⁶ Ω m² along b, 14.1 at 7° from c and 15.7 at 7° from the normal to the bc plane, with a harmonic mean of 14.2."]}, "run_times": {"this_property": ["r²SCAN single point with band energies, 9 runs (11 atoms, 240 k-points): from 12 s (bands at 121 k-points) to 48 s (bands at 824 k-points) on 16 vCPUs, summing to 4.2 min.", "BoltzTraP2, band interpolation and Boltzmann transport, 4 runs (11 atoms, 5 bands): from 14 s (121 irreducible k-points) to 34 s (2,471 irreducible k-points) on 4 vCPUs (Intel Xeon), summing to 78 s.", "Together these used 72 vCPU-minutes."]}}